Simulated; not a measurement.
{"formula": "MgCoAl3", "space_group": "Pnma", "property": "electric field gradients and quadrupole couplings", "method": {"name": "r²SCAN", "program": "dft", "known_error": "In our tests on 74 crystals, 83 quadrupole couplings of various elements lay typically 10% from the measured ones, and within 25% four times in five, though small ones can be far off."}, "notes": ["The gradients are for atoms at rest. Vzz is the tensor's principal value of largest size. A coupling is the size of eQVzz/h, for the isotope's tabulated quadrupole moment Q (Stone, IAEA, INDC(NDS)-0833, 2021). A site's number counts its element's sites in the structure's order.", "The remaining notes are on the crystal's structure and ground state.", "r²SCAN puts the magnetic metals Cr, Fe and Co too low in energy beside many of their compounds, so one that has been made can seem unstable, most of all where that element is among its competing phases."], "caution": "Some of these results are doubtful; see the notes after them.", "values": {"sites": {"Mg": {"Vzz_1e21_V_per_m2": 1.07, "asymmetry": 0.08, "isotope": "25Mg", "quadrupole_coupling_size_MHz": 5.14, "highest_NQR_line_MHz": 1.54}, "Co": {"Vzz_1e21_V_per_m2": -1.73, "asymmetry": 0.93, "isotope": "59Co", "quadrupole_coupling_size_MHz": 17.6, "highest_NQR_line_MHz": 3.41}, "Al1": {"Vzz_1e21_V_per_m2": 1.28, "asymmetry": 0.92, "Vzz_axis": "at 74° to its shortest bond (to Co)", "isotope": "27Al", "quadrupole_coupling_size_MHz": 4.52, "highest_NQR_line_MHz": 1.21}, "Al2": {"Vzz_1e21_V_per_m2": 1.98, "asymmetry": 0.69, "Vzz_axis": "at 73° to its shortest bond (to Co)", "isotope": "27Al", "quadrupole_coupling_size_MHz": 7.03, "highest_NQR_line_MHz": 1.96}, "Al3": {"Vzz_1e21_V_per_m2": -5.12, "asymmetry": 0.16, "Vzz_axis": "towards a neighbouring Co", "isotope": "27Al", "quadrupole_coupling_size_MHz": 18.2, "highest_NQR_line_MHz": 5.42}}}, "structure": {"cell": {"a": 8.122, "b": 3.796, "c": 10.429}, "sites": [["Mg", "4c", 0.1731, 0.25, 0.0111], ["Co", "4c", 0.1445, 0.25, 0.6372], ["Al", "4c", 0.041, 0.25, 0.418], ["Al", "4c", 0.3255, 0.25, 0.2761], ["Al", "4c", 0.418, 0.25, 0.7206]], "relaxed_in": "r²SCAN", "starting_structure": "a calculated one from the Alexandria database"}, "ground_state": {"method": "r²SCAN", "program": "dft", "energy_above_hull_meV_per_atom": 114, "magnetic_order": "none"}, "notes_on_the_results": {"notes": ["By Löwdin's projections, Al1's p orbital along the axis of Vzz holds 0.81 electrons, and the two across it 0.82 each on average; Al2's p orbital along the axis of Vzz holds 0.83 electrons, and the two across it 0.81 each on average; Al3's p orbital along the axis of Vzz holds 0.95 electrons, and the two across it 0.75 each on average. These counts move charge from anions to cations, so they compare only between sites with like neighbours, and to about 0.03 electron. In our tests such counts followed large changes of a gradient, but not always those of about 10%.", "At Mg and Co, a coarser mesh of k-points may change the gradient by up to a quarter, or by 0.04 × 10²¹ V/m² where it is small.", "Where the asymmetry is near 1, Vzz's sign and axis say little."]}, "run_times": {"this_property": ["r²SCAN single point with electric field gradients, 2 runs (20 atoms): 14 s (264 k-points) and 18 s (630 k-points) on 16 vCPUs.", "r²SCAN single point (20 atoms, 264 k-points): 13 s on 16 vCPUs (AMD EPYC).", "Together these used 12 vCPU-minutes."]}}